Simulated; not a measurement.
{"formula": "C4H12N4O6", "space_group": "C2/c", "property": "relaxed structure and formation energy", "method": {"name": "r²SCAN+rVV10", "program": "dft", "known_error": "On molecular and organic crystals with hydrogen in our tests, none with a Hubbard U, it put 14 formation energies 0.1 eV per atom below their measured enthalpies, and made volumes 5% too small, on average. Its competing phases and elements may have used any of our builds. Put on one zero, their energies agreed within 0.13 meV per atom in nine of ten, but about one magnetic run in fifty ended in another state."}, "notes": ["The hull is built from a list of measured and predicted phases of these elements, in the same method. Most of those were relaxed by a learned potential and then loosely by DFT, which in a few left the potential's cell as it was.", "The formation energy leaves out zero-point energy, which matters with so much hydrogen, and in our tests those of compounds rich in N–H bonds lay 0.06 to 0.19 eV per atom below their measured enthalpies.", "The cohesive energy is relative to free atoms, and not to free molecules.", "An organic compound can lie far above the hull and still keep, since its bonds change only over high barriers.", "The groups are judged by their atoms' distances, and leave out bonds to metals.", "A label such as C1 counts that element's sites, in the structure's order.", "The formation energy is relative to graphite, H₂ molecules, O₂ molecules and N₂ molecules.", "Our list of phases has no other structure of this formula, so none was compared.", "In a crystal of molecules, the gap in r²SCAN+rVV10 was typically 35 to 45% narrower than by G₀W₀ in our tests."], "values": {"formation_energy_eV_per_atom": -0.356, "energy_above_hull_meV_per_atom": 434, "cohesive_energy_eV_per_atom": 4.02, "band_gap_eV": 3.93, "gap_is_direct": false, "least_direct_gap_eV": 3.98, "density_g_per_cm3": 1.64, "volume_Å3_per_atom": 8.28, "magnetic_order": "none", "covalent_groups_of_non_metals_per_formula_unit": {"C4H12N2": 1, "NO3": 2}, "dimensions_of_bonding": 0, "is_polar": false, "nearest_neighbours_Å": {"H–N": 1.04, "C–H": 1.09, "O–N": 1.24}, "neighbours": {"C1 and C2": "2 H at 1.09 Å (109 to 110° apart), 1 N at 1.49 Å and 1 C at 1.51 Å (N–C–C 110 to 111°)", "H1 and H3": "1 N at 1.04 Å, facing 1 O at 1.81 to 1.84 Å (N–H···O 156 to 160°)", "H2, H4, H5 and H6": "1 C at 1.09 Å", "O1, O2 and O3": "1 N at 1.24 to 1.26 Å", "N1": "3 O (1 at 1.24 and 2 at 1.26 Å)", "N2": "2 H at 1.04 Å (109° apart) and 2 C at 1.49 Å (C–N–C 112°)"}, "lowest_mixture_of_other_formulas": [{"formula": "NH4HCO3", "space_group": "Pccn", "share_of_atoms": 0.577, "formation_energy_eV_per_atom": -0.965, "structure_is_from": "the Materials Project"}, {"formula": "NH4CH2O2N", "space_group": "Ibam", "share_of_atoms": 0.317, "formation_energy_eV_per_atom": -0.731, "structure_is_from": "the Materials Project"}, {"formula": "C", "share_of_atoms": 0.067}, {"formula": "N2", "space_group": "P4_2/mnm", "share_of_atoms": 0.038, "formation_energy_eV_per_atom": -0.047, "structure_is_from": "the Materials Project"}], "energy_above_that_mixture_meV_per_atom": 434}, "measured": ["Measured at an unlisted temperature: a = 14.690 Å, b = 5.930 Å, c = 12.402 Å and β = 120.96° (Acta Crystallographica E, 2007; COD 2211755). The relaxed volume is 7.1% smaller. In the measured cell, the relaxed fractional coordinates put every atom but H within 0.13 Å of its measured place, and every H within 0.29 Å. A measured place of H is often rough, above all where it was found with X-rays, which hardly see H and put it too near the atom that it is bonded to.", "Measured: volume 8.91 Å³/atom (273 K, diffraction)."], "structure": {"cell": {"a": 14.353, "b": 5.811, "c": 11.765, "beta": 118.67}, "sites": [["C", "8f", 0.1677, 0.1847, 0.3733], ["C", "8f", 0.2413, 0.1636, 0.6103], ["H", "8f", 0.0837, 0.1055, 0.4683], ["H", "8f", 0.0962, 0.2312, 0.2851], ["H", "8f", 0.1222, 0.3841, 0.4833], ["H", "8f", 0.1841, 0.0025, 0.3692], ["H", "8f", 0.2207, 0.1966, 0.6866], ["H", "8f", 0.2399, 0.5181, 0.3895], ["O", "8f", 0.028, 0.0888, 0.6268], ["O", "8f", 0.0462, 0.46, 0.643], ["O", "8f", 0.1115, 0.3084, 0.9575], ["N", "8f", 0.0119, 0.7131, 0.3951], ["N", "8f", 0.1461, 0.2146, 0.4842]], "relaxed_in": "r²SCAN+rVV10", "before_relaxation": {"source": "a measured one from the Crystallography Open Database", "space_group": "C2/c", "cell": {"a": 14.69, "b": 5.93, "c": 12.402, "beta": 120.96}, "sites": [["C", "8f", 0.1728, 0.172, 0.3771], ["C", "8f", 0.2404, 0.1689, 0.6034], ["H", "8f", 0.0959, 0.1018, 0.4647], ["H", "8f", 0.1101, 0.1998, 0.2955], ["H", "8f", 0.1203, 0.3411, 0.4713], ["H", "8f", 0.1954, 0.0179, 0.3782], ["H", "8f", 0.2214, 0.1963, 0.6665], ["H", "8f", 0.2348, 0.4854, 0.3876], ["O", "8f", 0.0287, 0.1075, 0.6249], ["O", "8f", 0.0441, 0.4686, 0.6429], ["O", "8f", 0.1109, 0.3148, 0.9547], ["N", "8f", 0.0118, 0.7018, 0.3944], ["N", "8f", 0.1465, 0.2016, 0.4767]]}}, "notes_on_the_results": {"notes": ["DFT reaches this structure both by itself and after a learned potential has taken the relaxation's first steps. No distortion of lower symmetry was looked for, except any that an order of spins or orbitals brings, so the crystal may be unstable against one.", "Its volume ends 7% smaller than in the measured structure from which it began. The calculation leaves out thermal and zero-point expansion.", "The strongest bonds, judged by their lengths, form separate C₄H₁₂N₂ and NO₃ groups, and the shortest contact between those is H–O at 1.81 Å. Between atoms other than H it is O–N at 2.81 Å.", "The relaxed crystal is itself among the listed phases, and the Materials Project or the COD lists a sample in its space group.", "No moments survive from a start with parallel spins.", "The band gap is indirect, from a point near k = (0, 0.44, 0) to the zone-boundary point k = (1, 0, 0). The least direct gap lies at the zone-boundary point k = (1, 0, 0). Here k is in the reciprocal axes of the conventional cell."]}, "run_times": {"relaxation_and_ground_state": ["The learned potential PET-MAD, first guess at the structure, which DFT may not use (52 atoms): 28 s on 4 vCPUs (AMD EPYC).", "r²SCAN+rVV10 single point, 2 runs (52 atoms, 24 k-points, spin-polarised): 10 to 16 s each on 16 vCPUs.", "r²SCAN+rVV10 relaxation, 5 runs (52 atoms): from 7 s (24 k-points, 2 steps) to 21 s (24 k-points, 13 steps) on 16 vCPUs (AMD EPYC), summing to 64 s.", "r²SCAN+rVV10 single point with band energies, 2 runs (52 atoms, 24 k-points): 6 s (bands at 22 k-points) and 13 s (bands at 66 k-points) on 16 vCPUs (AMD EPYC).", "Together these used 31 vCPU-minutes."]}}